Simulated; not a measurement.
{"formula": "La8RuIrPt2", "space_group": "P2/m", "property": "Bader charges", "method": {"name": "r²SCAN, with Bader's analysis of the density", "program": "our DFT code", "known_error": "In our tests on over 100 crystals, our DFT code's and VASP's mean charges of an element differed by 0.01 e in the median, and by about 0.3 e at most, in perchlorates, where our DFT code's match a calculation with all the electrons."}, "notes": ["Sites are numbered by element in the order of the structure's list, and are given only where an element's atoms differ by 0.05 e or more.", "A Bader charge is not an oxidation state: in a salt it's usually smaller, and in an alloy it also counts how the atoms share the space.", "Our own script averages the atoms' charges, and gives any maximum of the density on a bond between two like atoms of a non-metal or metalloid to those atoms.", "Electrons between the atoms, as in an electride, count as an atom's unless the density has a maximum there.", "The values leave out spin–orbit coupling."], "structure": {"cell": {"a": 6.519, "b": 8.736, "c": 6.977, "beta": 92.38}, "sites": [["La", "2m", 0.3696, 0, 0.2495], ["La", "2n", 0.3718, 0.5, 0.251], ["La", "4o", 0.1331, 0.2464, 0.7741], ["Ru", "1a", 0, 0, 0], ["Ir", "1b", 0, 0.5, 0], ["Pt", "2l", 0.5, 0.25, 0.5]], "relaxed_in": "r²SCAN", "starting_structure": "a calculated one from the Alexandria database"}, "values": {"mean_charges_e": {"La": 1.12, "Ru": -2.18, "Ir": -2.36, "Pt": -2.22}, "charges_of_unlike_sites_e": {"La1": 1.1, "La2": 1.17, "La3": 1.1}, "mean_basin_volumes_Å3": {"La": 30.0, "Ru": 36.6, "Ir": 39.3, "Pt": 40.7}}, "ground_state": {"method": "r²SCAN", "program": "our DFT code", "energy_above_hull_meV_per_atom": 46, "magnetic_order": "none"}, "run_times": {"this_property": ["Our DFT code, r²SCAN single point with Bader charges (12 atoms, 224 k-points): 21 s on 16 vCPUs (AMD EPYC)."]}}